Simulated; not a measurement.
{"formula": "Li2Nb4O11", "space_group": "C2/c", "property": "Seebeck coefficient against doping and temperature", "of": {"carriers": "holes"}, "method": {"name": "Boltzmann equation at a constant relaxation time, on r²SCAN's bands with spin–orbit coupling", "program": "The DFT code and BoltzTraP2 26.3.1", "known_error": "In our only tests with gaps over 1 eV in r²SCAN, on three oxides and TiCoSb, whose gaps reach 2.2 eV, it fell short of all 14 measured coefficients, typically by a third. Our checks add no k-points between the lines that a note describes, so a value can occasionally be off by several times what they show, above all where many bands cross near an edge, as in a supercell."}, "notes": ["Each mass is that of one parabolic band with as many holes and the same conductivity or Seebeck coefficient.", "The values without an axis are for grains of all orientations side by side. In so low a symmetry the axes are the conductivity's principal ones, which are found anew at each doping and temperature.", "While one sign of carrier conducts, the coefficient depends on how the relaxation time changes with energy, and not on its length. The second set of values has scattering in proportion to the density of states, which in doped crystals missed measurements by more, nearly always falling short, and sometimes had the wrong sign.", "Doping only moves the Fermi level in the static crystal's bands, which is crude at 10²¹ per cm³. Phonon drag and polarons are left out, and whether the crystal can be so doped or so heated isn't calculated.", "The remaining notes are on the crystal's structure and ground state.", "In a wide-gap oxide of Ti, V, Nb, Ta, Mo or W, the gap in r²SCAN is typically 0 to 15% below the measured edge of absorption, by our tests."], "caution": "Some of these results are doubtful; see the notes after them.", "values": {"net_doping_per_cm3": [1e+18, 1e+19, 1e+20, 1e+21], "seebeck_coefficient_microvolt_per_K": {"300 K": [637, 440, 254, 118], "600 K": [764, 566, 370, 189], "900 K": [819, 620, 423, 230]}, "seebeck_coefficient_with_scattering_by_density_of_states_microvolt_per_K": {"300 K": [539, 342, 156, 46], "600 K": [665, 467, 273, 107], "900 K": [738, 539, 342, 159]}, "seebeck_coefficient_by_axis_microvolt_per_K": {"best conducting": {"300 K": [618, 421, 234, 143], "600 K": [787, 588, 391, 201], "900 K": [824, 626, 428, 231]}, "second": {"300 K": [674, 477, 292, 91], "600 K": [737, 539, 343, 166], "900 K": [799, 600, 403, 214]}, "third": {"300 K": [585, 388, 200, 104], "600 K": [772, 575, 384, 238], "900 K": [886, 688, 492, 310]}}, "conductivity_over_relaxation_time_1e18_per_ohm_m_s": {"300 K": [0.01, 0.1, 0.95, 7.3], "600 K": [0.007, 0.07, 0.69, 6.1], "900 K": [0.0053, 0.053, 0.53, 4.9]}, "conductivity_over_relaxation_time_by_axis_1e18_per_ohm_m_s": {"best conducting": {"300 K": [0.017, 0.16, 1.5, 11], "600 K": [0.01, 0.1, 1.0, 10], "900 K": [0.0084, 0.084, 0.84, 8.0]}, "second": {"300 K": [0.012, 0.12, 1.1, 9.6], "600 K": [0.0093, 0.093, 0.9, 7.3], "900 K": [0.0063, 0.063, 0.62, 5.5]}, "third": {"300 K": [0.0024, 0.023, 0.2, 0.93], "600 K": [0.0012, 0.012, 0.12, 1.0], "900 K": [0.0011, 0.011, 0.11, 1.1]}}, "fermi_level_below_the_valence_band_top_eV": {"300 K": [-0.12, -0.06, 0.0, 0.09], "600 K": [-0.32, -0.21, -0.08, 0.05], "900 K": [-0.55, -0.38, -0.2, -0.01]}, "conductivity_mass_in_electron_masses": {"300 K": [2.8, 2.8, 3.0, 3.8], "600 K": [4.0, 4.0, 4.1, 4.6], "900 K": [5.3, 5.3, 5.4, 5.8]}, "seebeck_mass_in_electron_masses": {"300 K": [3.0, 3.1, 3.3, 4.4], "600 K": [4.1, 4.1, 4.1, 4.4], "900 K": [4.1, 4.1, 4.1, 4.1]}, "highest_power_factor_over_relaxation_time_1e10_W_per_m_K2_s": {"300 K": 10, "600 K": 22, "900 K": 26}, "doping_at_that_power_factor_per_cm3": {"300 K": 1e+21, "600 K": 1e+21, "900 K": 1e+21}, "seebeck_coefficient_at_that_power_factor_microvolt_per_K": {"300 K": 118, "600 K": 189, "900 K": 230}, "gap_of_these_bands_eV": 3.12}, "structure": {"cell": {"a": 10.968, "b": 6.156, "c": 12.712, "beta": 106.84}, "sites": [["Li", "8f", 0.1075, 0.2563, 0.5588], ["Nb", "4c", 0.25, 0.25, 0], ["Nb", "4e", 0, 0.617, 0.25], ["Nb", "8f", 0.1755, 0.0749, 0.2486], ["O", "4e", 0, 0.9913, 0.25], ["O", "8f", 0.077, 0.3374, 0.9079], ["O", "8f", 0.1152, 0.3656, 0.2474], ["O", "8f", 0.1576, 0.2532, 0.7206], ["O", "8f", 0.1693, 0.0731, 0.0935], ["O", "8f", 0.2465, 0.0093, 0.4058]], "relaxed_in": "r²SCAN", "starting_structure": "a calculated one from the Materials Project"}, "ground_state": {"method": "r²SCAN", "program": "dft", "energy_above_hull_meV_per_atom": 47, "magnetic_order": "none"}, "notes_on_the_results": {"notes": ["The bands have a gap of 3.12 eV, against a gap of 3.14 eV without spin–orbit coupling.", "The sums count the calculated bands' states within 1.2 eV of the band edges, with BoltzTraP2's limit on the Fermi function's argument (fd._FD_XMAX) set to 60. For the second set, our script finds the mean squared velocity at each energy in bins of 0.005 meV, on up to eight randomly shifted k-meshes.", "BoltzTraP2 interpolated the bands from 1,235 k-points that symmetry leaves distinct, and misses further points near the edges by about 1 meV. The crystal's lattice planes lie up to 12.2 Å apart, so each k-point near a band edge was put on a line of 16 across the zone, at right angles to those planes. As a check, the sums were repeated with lines of half as many, and with a Fourier series that is smoother from one line to the next, each time with other random shifts. That changes the given tables of Seebeck coefficients and conductivities by 3% or less, with a coefficient's size taken as at least 86 μV/K and at most 500.", "The highest power factor is sought among the dopings of 10¹⁷ to 10²¹ per cm³ that give the coefficient the carriers' own sign, and leave the Fermi level within 0.5 eV of the gap. At 300, 600 and 900 K it is still rising at one of those limits."]}, "run_times": {"this_property": ["r²SCAN+SOC single point with band energies, 2 runs (34 atoms, 30 k-points): 49 s (bands at 31 k-points) and 2.5 min (bands at 139 k-points) on 16 vCPUs (Intel Xeon).", "r²SCAN+SOC single point with band energies, 8 runs (34 atoms, 30 k-points): from 90 s to 5.9 min (both of those: bands at 139 k-points) on 16 vCPUs (Intel Xeon), summing to 34 min.", "BoltzTraP2, band interpolation and Boltzmann transport, 3 runs (34 atoms, 31 bands): from 36 s (623 irreducible k-points) to 64 s (1,235 irreducible k-points) on 4 vCPUs, summing to 2.5 min.", "Together these used 10 vCPU-hours."]}}